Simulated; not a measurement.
{"series": "Exchange of X in TeX2 with H2O, in the gas", "what_changes": "the ligand X", "about": "These values are gathered from the members' own records, and the series may have further members that aren't given here. A pair of members is compared in the methods that have both. The methods disagree on it if two put it in opposite orders, each by more than any stated margin, and it's otherwise too close to tell if one is within that margin. Signs are counted likewise. A percentage is null where the mean size is within the margin. Agreement between methods doesn't show that they're right.", "quantities": [{"quantity": "the reaction's enthalpy at 298 K, in kJ/mol", "methods_and_checks": ["Single points, in Gaussian bases, on PBE0-D3(BJ) structures, with shared vibrational and spin–orbit terms. CCSD(T) is in a triple-zeta basis, with MP2's correction to quadruple zeta. A member may never have been made. The check that follows covers only the members that are marked as within it. On 30 measured exchange enthalpies (nearly all the mean, per ligand, of replacing all of a centre's halides, methyls or hydrides with HF or water), ωB97M-V is off by a mean of 5 kJ/mol (11%), and passes the marks that were set beforehand."], "members": [{"member": "TeMe2 (X = Me)", "ωB97M-V": 12.8, "PBE0-D3(BJ)": 18.1, "r²SCAN-D4": 8.3, "ωB97M(2)": 13.2, "CCSD(T)": 19.2}, {"member": "TeEt2 (X = Et)", "ωB97M-V": 20.1, "PBE0-D3(BJ)": 25.7, "r²SCAN-D4": 16.5, "ωB97M(2)": 21.5, "CCSD(T)": 28.5}, {"member": "Te(iPr)2 (X = iPr, isopropyl)", "ωB97M-V": 23.4, "PBE0-D3(BJ)": 28.3, "r²SCAN-D4": 19.8, "ωB97M(2)": 26.0, "CCSD(T)": 33.5}, {"member": "Te(tBu)2 (X = tBu, tert-butyl)", "ωB97M-V": 13.2, "PBE0-D3(BJ)": 17.9, "r²SCAN-D4": 8.8, "ωB97M(2)": 16.5, "CCSD(T)": 24.7}, {"member": "Te(SiMe3)2 (X = SiMe3, trimethylsilyl)", "ωB97M-V": 138.4, "PBE0-D3(BJ)": 149.8, "r²SCAN-D4": 136.5, "ωB97M(2)": 140.8, "CCSD(T)": 145.8}, {"member": "TeF2 (X = F)", "ωB97M-V": 6.3, "PBE0-D3(BJ)": 2.0, "r²SCAN-D4": 4.6, "ωB97M(2)": 2.8, "CCSD(T)": -1.5}, {"member": "TeCl2 (X = Cl)", "ωB97M-V": 44.4, "PBE0-D3(BJ)": 49.5, "r²SCAN-D4": 42.7, "ωB97M(2)": 40.6, "CCSD(T)": 43.7}, {"member": "TeBr2 (X = Br)", "ωB97M-V": 67.2, "PBE0-D3(BJ)": 75.4, "r²SCAN-D4": 66.7, "ωB97M(2)": 66.8, "CCSD(T)": 68.7}, {"member": "TeI2 (X = I)", "ωB97M-V": 91.9, "PBE0-D3(BJ)": 102.4, "r²SCAN-D4": 91.7, "ωB97M(2)": 93.7, "CCSD(T)": 96.5}, {"member": "Te(NMe2)2 (X = NMe2, dimethylamido)", "ωB97M-V": 5.6, "PBE0-D3(BJ)": 8.7, "r²SCAN-D4": 2.5, "ωB97M(2)": 8.4, "CCSD(T)": 13.6}, {"member": "Te(NEtMe)2 (X = NEtMe, ethylmethylamido)", "ωB97M-V": 1.6, "PBE0-D3(BJ)": 6.1, "r²SCAN-D4": -1.3, "ωB97M(2)": 4.2, "CCSD(T)": 9.9}, {"member": "Te(NEt2)2 (X = NEt2, diethylamido)", "ωB97M-V": -1.2, "PBE0-D3(BJ)": 1.1, "r²SCAN-D4": -5.8, "ωB97M(2)": 1.1, "CCSD(T)": 8.0}, {"member": "Te(OMe)2 (X = OMe, methoxo)", "ωB97M-V": 8.1, "PBE0-D3(BJ)": 7.7, "r²SCAN-D4": 8.3, "ωB97M(2)": 10.3, "CCSD(T)": 11.8}, {"member": "Te(OEt)2 (X = OEt, ethoxo)", "ωB97M-V": 11.2, "PBE0-D3(BJ)": 11.3, "r²SCAN-D4": 11.1, "ωB97M(2)": 13.6, "CCSD(T)": 15.8}, {"member": "Te(OiPr)2 (X = OiPr, isopropoxo)", "ωB97M-V": 12.9, "PBE0-D3(BJ)": 12.7, "r²SCAN-D4": 12.3, "ωB97M(2)": 16.1, "CCSD(T)": 18.3}, {"member": "Te(OtBu)2 (X = OtBu, tert-butoxo)", "ωB97M-V": 10.7, "PBE0-D3(BJ)": 10.7, "r²SCAN-D4": 10.0, "ωB97M(2)": 13.7, "CCSD(T)": 16.3}], "agreement": {"margin": 4.0, "all methods": {"on_each_member's_sign": {"agree": 12, "disagree": 1, "too_close_to_tell": 3}, "on_each_pair's_order": {"agree": 90, "disagree": 2, "too_close_to_tell": 28}}, "PBE0-D3(BJ) against ωB97M-V": {"on_each_member's_sign": {"agree": 13, "disagree": 0, "too_close_to_tell": 3}, "on_each_pair's_order": {"agree": 96, "disagree": 1, "too_close_to_tell": 23}, "mean_difference": 3.8, "mean_absolute_difference_as_percent_of_the_mean_size": 15.1, "mean_absolute_difference_in_changes_between_members_as_percent_of_their_mean_size": 12.9}, "r²SCAN-D4 against ωB97M-V": {"on_each_member's_sign": {"agree": 13, "disagree": 0, "too_close_to_tell": 3}, "on_each_pair's_order": {"agree": 98, "disagree": 0, "too_close_to_tell": 22}, "mean_difference": -2.12, "mean_absolute_difference_as_percent_of_the_mean_size": 7.3, "mean_absolute_difference_in_changes_between_members_as_percent_of_their_mean_size": 5.4}, "ωB97M(2) against ωB97M-V": {"on_each_member's_sign": {"agree": 13, "disagree": 0, "too_close_to_tell": 3}, "on_each_pair's_order": {"agree": 99, "disagree": 0, "too_close_to_tell": 21}, "mean_difference": 1.42, "mean_absolute_difference_as_percent_of_the_mean_size": 8.1, "mean_absolute_difference_in_changes_between_members_as_percent_of_their_mean_size": 6.0}, "CCSD(T) against ωB97M-V": {"on_each_member's_sign": {"agree": 13, "disagree": 0, "too_close_to_tell": 3}, "on_each_pair's_order": {"agree": 95, "disagree": 2, "too_close_to_tell": 23}, "mean_difference": 5.39, "mean_absolute_difference_as_percent_of_the_mean_size": 22.0, "mean_absolute_difference_in_changes_between_members_as_percent_of_their_mean_size": 13.6}}}, {"quantity": "the saddle point's enthalpy over the separate reactants at 298 K, in kJ/mol", "methods_and_checks": ["Single points, in Gaussian bases, on PBE0-D3(BJ) structures, with shared vibrational and spin–orbit terms. CCSD(T) is in a triple-zeta basis, with MP2's correction to quadruple zeta. A member may never have been made. The check that follows covers only the members that are marked as within it. A check on 9 measured activation energies (of β-hydride elimination from alkyls of B, Al and Ga, and of the decay of SiH4, Si2H6 and GeH4) missed its marks, as only 5 gave a saddle in PBE0. With ωB97M-V added for such saddles, 9 of the same cases give one, and ωB97M-V is off by a mean of 10 kJ/mol (6.3%), and most on Si2H6, whose saddle lies under its products. Its changes between like molecules are 83% off, and too few are clear for a verdict. Any complex of the two reactants isn't calculated here. Where a Lewis acid meets a base such as NH3 or H2O, the barrier from their complex can be higher by 100 kJ/mol or more."], "members": [{"member": "TeMe2 (X = Me)", "ωB97M-V": 253.2, "PBE0-D3(BJ)": 240.9, "r²SCAN-D4": 226.7, "ωB97M(2)": 258.8, "CCSD(T)": 261.9}, {"member": "TeEt2 (X = Et)", "ωB97M-V": 262.1, "PBE0-D3(BJ)": 248.4, "r²SCAN-D4": 234.1, "ωB97M(2)": 267.5, "CCSD(T)": 270.6}, {"member": "Te(iPr)2 (X = iPr, isopropyl)", "ωB97M-V": 244.3, "PBE0-D3(BJ)": 229.6, "r²SCAN-D4": 215.5, "ωB97M(2)": 249.3, "CCSD(T)": 251.8}, {"member": "Te(tBu)2 (X = tBu, tert-butyl)", "ωB97M-V": 237.8, "PBE0-D3(BJ)": 221.7, "r²SCAN-D4": 205.0, "ωB97M(2)": 241.3, "CCSD(T)": 243.1}, {"member": "Te(SiMe3)2 (X = SiMe3, trimethylsilyl)", "ωB97M-V": 311.4, "PBE0-D3(BJ)": 294.6, "r²SCAN-D4": 278.9, "ωB97M(2)": 313.9, "CCSD(T)": 313.2}, {"member": "TeF2 (X = F)", "ωB97M-V": 17.7, "PBE0-D3(BJ)": 10.0, "r²SCAN-D4": 3.5, "ωB97M(2)": 20.9, "CCSD(T)": 22.6}, {"member": "TeCl2 (X = Cl)", "ωB97M-V": 52.5, "PBE0-D3(BJ)": 43.9, "r²SCAN-D4": 33.4, "ωB97M(2)": 53.1, "CCSD(T)": 57.3}, {"member": "TeBr2 (X = Br)", "ωB97M-V": 70.3, "PBE0-D3(BJ)": 63.8, "r²SCAN-D4": 52.3, "ωB97M(2)": 70.3, "CCSD(T)": 73.1}, {"member": "TeI2 (X = I)", "ωB97M-V": 142.6, "PBE0-D3(BJ)": 132.5, "r²SCAN-D4": 121.7, "ωB97M(2)": 146.1, "CCSD(T)": 150.4}, {"member": "Te(NMe2)2 (X = NMe2, dimethylamido)", "ωB97M-V": 37.1, "PBE0-D3(BJ)": 26.4, "r²SCAN-D4": 16.5, "ωB97M(2)": 37.3, "CCSD(T)": 38.8}, {"member": "Te(NEtMe)2 (X = NEtMe, ethylmethylamido)", "ωB97M-V": 33.9, "PBE0-D3(BJ)": 25.0, "r²SCAN-D4": 14.8, "ωB97M(2)": 34.0, "CCSD(T)": 35.8}, {"member": "Te(NEt2)2 (X = NEt2, diethylamido)", "ωB97M-V": 32.9, "PBE0-D3(BJ)": 22.3, "r²SCAN-D4": 13.6, "ωB97M(2)": 33.3, "CCSD(T)": 36.1}, {"member": "Te(OMe)2 (X = OMe, methoxo)", "ωB97M-V": 49.7, "PBE0-D3(BJ)": 42.1, "r²SCAN-D4": 33.7, "ωB97M(2)": 53.0, "CCSD(T)": 54.9}, {"member": "Te(OEt)2 (X = OEt, ethoxo)", "ωB97M-V": 54.9, "PBE0-D3(BJ)": 47.3, "r²SCAN-D4": 38.5, "ωB97M(2)": 58.3, "CCSD(T)": 60.3}, {"member": "Te(OiPr)2 (X = OiPr, isopropoxo)", "ωB97M-V": 59.2, "PBE0-D3(BJ)": 51.8, "r²SCAN-D4": 43.7, "ωB97M(2)": 62.7, "CCSD(T)": 64.0}, {"member": "Te(OtBu)2 (X = OtBu, tert-butoxo)", "note": "PBE0-D3(BJ) gave no saddle here that could be followed down to both sides, so for this barrier the structures and vibrations of the saddle and the reactants are ωB97M-V's.", "ωB97M-V": 58.7, "PBE0-D3(BJ)": 52.2, "r²SCAN-D4": 44.7, "ωB97M(2)": 62.6, "CCSD(T)": 64.0}], "agreement": {"margin": 4.0, "all methods": {"on_each_member's_sign": {"agree": 15, "disagree": 0, "too_close_to_tell": 1}, "on_each_pair's_order": {"agree": 112, "disagree": 0, "too_close_to_tell": 8}}, "PBE0-D3(BJ) against ωB97M-V": {"on_each_member's_sign": {"agree": 16, "disagree": 0}, "on_each_pair's_order": {"agree": 114, "disagree": 0, "too_close_to_tell": 6}, "mean_difference": -10.4, "mean_absolute_difference_as_percent_of_the_mean_size": 8.6, "mean_absolute_difference_in_changes_between_members_as_percent_of_their_mean_size": 3.5}, "r²SCAN-D4 against ωB97M-V": {"on_each_member's_sign": {"agree": 15, "disagree": 0, "too_close_to_tell": 1}, "on_each_pair's_order": {"agree": 113, "disagree": 0, "too_close_to_tell": 7}, "mean_difference": -21.4, "mean_absolute_difference_as_percent_of_the_mean_size": 17.8, "mean_absolute_difference_in_changes_between_members_as_percent_of_their_mean_size": 6.4}, "ωB97M(2) against ωB97M-V": {"on_each_member's_sign": {"agree": 16, "disagree": 0}, "on_each_pair's_order": {"agree": 113, "disagree": 0, "too_close_to_tell": 7}, "mean_difference": 2.76, "mean_absolute_difference_as_percent_of_the_mean_size": 2.3, "mean_absolute_difference_in_changes_between_members_as_percent_of_their_mean_size": 2.0}, "CCSD(T) against ωB97M-V": {"on_each_member's_sign": {"agree": 16, "disagree": 0}, "on_each_pair's_order": {"agree": 112, "disagree": 0, "too_close_to_tell": 8}, "mean_difference": 4.97, "mean_absolute_difference_as_percent_of_the_mean_size": 4.1, "mean_absolute_difference_in_changes_between_members_as_percent_of_their_mean_size": 2.4}}}]}